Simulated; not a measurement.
{"formula": "Sc5MgIn4", "space_group": "Pmmm", "property": "relaxed structure and formation energy", "method": {"name": "r²SCAN", "program": "dft", "known_error": "On alloys and other crystals with few anions or none in our tests, it missed measured formation enthalpies by 0.05 eV per atom and volumes by 1.5% on average. Its competing phases and elements may have used any of our builds. Put on one zero, their energies agreed within 0.13 meV per atom in nine of ten, but about one magnetic run in fifty ended in another state."}, "notes": ["A learned potential took the relaxation's first steps, and DFT finished it. No distortion of lower symmetry was looked for, except any that an order of spins or orbitals brings, so the crystal may be unstable against one.", "The hull is built from a list of measured and predicted phases of these elements, in the same method. Most of those were relaxed by a learned potential and then loosely by DFT, which in a few left the potential's cell as it was.", "In our tests the cohesive energies of 22 transition metals missed by 0.4 eV per atom on average, and a compound carries its elements' errors in proportion.", "The states at the Fermi level are averaged over about 0.1 eV.", "A label such as Sc1 counts that element's sites, in the structure's order.", "The formation energy is relative to hcp Sc (ferromagnetic in r²SCAN, unlike the real metal; the moments lower that metal by about 40 meV per Sc atom), hcp Mg and tetragonal In.", "Our list of phases has no other structure of this formula, so none was compared."], "caution": "Some of these results are doubtful; see the notes after them.", "structure": {"cell": {"a": 3.255, "b": 4.313, "c": 15.997}, "sites": [["Sc", "1a", 0, 0, 0], ["Sc", "2q", 0, 0, 0.1977], ["Sc", "2q", 0, 0, 0.3961], ["Mg", "1h", 0.5, 0.5, 0.5], ["In", "2t", 0.5, 0.5, 0.0997], ["In", "2t", 0.5, 0.5, 0.3003]], "relaxed_in": "r²SCAN", "before_relaxation": {"source": "a calculated one from the Alexandria database", "space_group": "P4/mmm", "cell": {"a": 3.564, "c": 17.724}, "sites": [["Sc", "1a", 0, 0, 0], ["Sc", "2g", 0, 0, 0.2007], ["Sc", "2g", 0, 0, 0.4023], ["Mg", "1d", 0.5, 0.5, 0.5], ["In", "2h", 0.5, 0.5, 0.1006], ["In", "2h", 0.5, 0.5, 0.304]]}}, "values": {"formation_energy_eV_per_atom": -0.462, "energy_above_hull_meV_per_atom": 26, "cohesive_energy_eV_per_atom": 3.61, "band_gap_eV": 0.0, "states_at_fermi_level_per_eV_per_atom": 0.55, "unenhanced_sommerfeld_coefficient_mJ_per_K2_per_mol_of_atoms": 1.29, "density_g_per_cm3": 5.24, "volume_Å3_per_atom": 22.46, "magnetic_order": "antiferromagnetic", "kind_of_order_is_decided_in_this_method": false, "net_moment_μB_per_formula_unit": 0.0, "dimensions_of_bonding": 3, "is_polar": false, "nearest_neighbours_Å": {"Sc–In": 3.11, "Sc–Mg": 3.17}, "neighbours": {"Sc1": "8 In at 3.14 Å and 4 Sc (2 at 3.16 and 2 at 3.25 Å) [cuboctahedron]", "Sc2": "8 In (4 at 3.12 and 4 at 3.16 Å) and 4 Sc (1 at 3.16, 1 at 3.17 and 2 at 3.25 Å) [cuboctahedron]", "Sc3": "4 In at 3.11 Å, 4 Mg at 3.17 Å and 4 Sc (1 at 3.17, 2 at 3.25 and 1 at 3.32 Å) [cuboctahedron]", "Mg": "8 Sc at 3.17 Å, 2 In at 3.19 Å and 2 Mg at 3.25 Å [cuboctahedron]", "In1": "8 Sc (4 at 3.12 and 4 at 3.14 Å) and 4 In (1 at 3.19, 1 at 3.21 and 2 at 3.25 Å) [cuboctahedron]", "In2": "8 Sc (4 at 3.11 and 4 at 3.16 Å), 1 Mg at 3.19 Å and 3 In (1 at 3.21 and 2 at 3.25 Å) [cuboctahedron]"}, "lowest_mixture_of_other_formulas": [{"formula": "ScIn", "space_group": "P4/mmm", "share_of_atoms": 0.45, "formation_energy_eV_per_atom": -0.556, "structure_is_from": "the Materials Project"}, {"formula": "Sc5MgIn3", "space_group": "P6_3/mcm", "share_of_atoms": 0.45, "formation_energy_eV_per_atom": -0.46, "structure_is_from": "OQMD"}, {"formula": "ScMg2In", "space_group": "P4/mmm", "share_of_atoms": 0.1, "formation_energy_eV_per_atom": -0.302, "structure_is_from": "Alexandria"}], "energy_above_that_mixture_meV_per_atom": 26}, "notes_on_the_results": {"notes": ["The crystal's relaxation began in space group P4/mmm with 10 atoms in the primitive cell, and didn't keep that symmetry.", "The magnetic order is undecided, since the lowest states are too close to rank with confidence. DFT often gives a metal weak moments that the real one lacks, so this one's may not be real."]}, "run_times": {"relaxation_and_ground_state": ["The learned potential PET-MAD, first guess at the structure, which DFT may not use (10 atoms): 14 s on 4 vCPUs (AMD EPYC).", "r²SCAN single point, 21 runs: from 12 s (10 atoms, 144 k-points, light settings) to 2.6 min (20 atoms, 72 k-points, spin-polarised, light settings) on 4 vCPUs, summing to 12 min.", "r²SCAN single point, 15 runs (spin-polarised): from 8 s (20 atoms, 100 k-points, light settings) to 68 s (40 atoms, 50 k-points, light settings) on 16 vCPUs (AMD EPYC), summing to 5.2 min.", "r²SCAN relaxation, 15 runs (spin-polarised): from 12 s (20 atoms, 100 k-points, 2 steps) to 3.2 min (40 atoms, 77 k-points, 8 steps) on 16 vCPUs (AMD EPYC), summing to 13 min.", "r²SCAN single point (20 atoms, 98 k-points, spin-polarised, light settings): 7.3 min on 16 vCPUs (AMD EPYC).", "r²SCAN single point with band energies (20 atoms, 200 k-points, bands at 122 k-points, spin-polarised): 35 s on 16 vCPUs (AMD EPYC).", "Together these used 7.8 vCPU-hours."]}}